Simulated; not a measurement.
{"material": "amorphous Ta₇₁Ti₁₅Sc₁₄ oxide", "family": "amorphous high-κ oxides", "design": {"base": "Ta", "second": "Sc", "second_percent": 14, "third": "Ti", "third_percent": 15, "fourth": null, "fourth_percent": 0, "nitrogen": 0}, "nominal_atomic_percent": {"O": 69.56, "Sc": 4.26, "Ta": 21.61, "Ti": 4.57}, "method": "One cell of this glass, which learned potentials quenched from the melt and DFT then relaxed. One cell's values scatter about the glass's. Springs kept the hot anions from pairing. So fast a quench leaves more disorder than a real glass has, and the composition may really crystallise or unmix. VASP then calculated the cells in r²SCAN+rVV10 at one k-point, without spin. A cell counts as relaxed if no force is over 0.15 eV/Å. A learned potential proposes how the ions follow a strain or a field, and directions in which it slides are pinned. That can leave one cell's modulus a fifth too high. The moduli are Voigt's averages, an upper bound. Neighbours are counted within 1.32 times the cation's usual distance to its three nearest anions, and their means are over the cations. The mean bond length averages each kind of bond's median. The formation energy is from the elements' crystals and molecules, whose runs had their own cutoff and k-meshes, with no correction. The electrons' responses are plain r²SCAN's. The spectrum is of independent electrons on a finer mesh, with the empty bands raised by HSE06's shift. Tauc's line is fitted where α is 30,000 to 200,000 per cm, and no gap is given where it ends well below the cells' lowest transitions. The index is at 633 nm, from ε∞ in a finite field, with that spectrum's dispersion.", "check_against_measurements": {"summary": "Against measurements on dense films and bulk glasses of oxides and oxynitrides, this method's mean error, and its root-mean-square error in a change, were: density 1% low and 5% (45 cases); Young's modulus 18% low and 21% (29 cases); index 1% high and 3% (34 cases); dielectric constant κ 3% low and 37% (76 cases); Tauc gap 13% low and 23% (31 cases, and 1 with no value). Over amorphous materials of all sorts, they were 1% high and 2% for 50 bond lengths, and 1% high and 13% for 53 coordination numbers. No formation energy or thermal conductivity was compared.", "properties": {"density": {"bar": "met", "least_change_taken_as_resolved": "12%"}, "Young's modulus": {"bar": "missed, with an error in a change of 21% (23% among films), against a bar of 11% and 64% for predicting no change", "least_change_taken_as_resolved": "26%"}, "refractive index": {"bar": "missed, with an error in a change of 4.1% among films, against a bar of 3.5% and 19% for predicting no change", "least_change_taken_as_resolved": "7%"}, "dielectric constant κ": {"bar": "missed, with an error in a change of 37% (45% among films), against a bar of 15% and 90% for predicting no change", "least_change_taken_as_resolved": "57%"}, "Tauc gap": {"bar": "missed, with an error in a change of 23%, against a bar of 9% and 39% for predicting no change", "least_change_taken_as_resolved": "26%"}, "mean bond length": {"bar": "missed, with an error in a change of 2.7% among films, against a bar of 2% and 22% for predicting no change", "least_change_taken_as_resolved": "4%"}, "mean coordination number": {"bar": "missed, with an error in a change of 13% (15% among films), against a bar of 10% and 69% for predicting no change", "least_change_taken_as_resolved": "17%"}}}, "atoms_in_the_cell": {"O": 71, "Sc": 4, "Ta": 22, "Ti": 5}, "density_g_per_cm3": 7.036, "youngs_modulus_gpa": 112.748, "mean_coordination": 5.839, "mean_bond_length_angstrom": 1.988, "formation_energy_ev_per_atom": -3.147, "bulk_modulus_gpa": 83.595, "shear_modulus_gpa": 44.208, "failures": [], "structure_from_the_learned_potential": {"cubic_cell_side_angstrom": 10.963, "positions_angstrom": {"O": [[4.265, 4.438, 9.3], [3.172, 4.576, 0.852], [10.486, 9.316, 3.014], [10.539, 4.0, 10.464], [10.559, 9.001, 0.675], [3.202, 1.703, 1.462], [8.393, 8.683, 6.246], [4.776, 9.251, 9.257], [8.427, 2.858, 6.663], [3.687, 1.131, 9.699], [6.404, 3.054, 8.596], [7.25, 7.479, 0.23], [9.638, 6.448, 0.498], [5.757, 0.202, 4.032], [6.893, 8.227, 8.176], [3.585, 4.613, 3.681], [5.252, 9.503, 6.196], [5.762, 5.576, 1.13], [8.651, 6.703, 2.796], [10.864, 2.338, 5.193], [10.114, 0.169, 10.625], [1.118, 1.814, 10.19], [7.164, 0.029, 8.622], [3.267, 10.246, 4.281], [0.552, 10.013, 5.273], [8.261, 10.114, 1.45], [3.521, 6.856, 2.327], [6.032, 1.266, 6.548], [3.41, 7.191, 10.669], [3.973, 2.022, 4.761], [10.794, 3.49, 7.607], [5.43, 8.965, 2.581], [8.603, 5.589, 5.373], [5.084, 6.516, 6.942], [5.719, 6.371, 9.4], [7.772, 1.295, 2.903], [1.592, 3.591, 2.663], [8.144, 2.227, 0.105], [7.839, 5.124, 10.451], [7.437, 5.487, 7.883], [9.684, 6.131, 8.788], [1.965, 8.79, 2.806], [3.504, 10.012, 0.229], [0.758, 0.948, 7.512], [9.228, 1.745, 8.708], [1.5, 5.41, 8.931], [1.803, 1.425, 3.635], [0.111, 5.374, 6.102], [10.341, 0.54, 3.494], [2.522, 2.969, 7.566], [7.749, 4.078, 2.047], [7.926, 9.436, 3.902], [1.1, 6.219, 0.863], [5.252, 4.22, 6.238], [9.981, 7.701, 4.758], [2.808, 5.334, 6.213], [10.327, 1.907, 1.502], [8.915, 8.519, 9.439], [1.574, 10.251, 9.638], [6.054, 0.521, 1.058], [5.265, 2.825, 2.401], [3.376, 0.355, 7.041], [0.916, 7.845, 9.712], [3.7, 7.466, 4.935], [10.134, 4.136, 3.521], [10.204, 9.972, 8.138], [3.079, 8.186, 7.934], [0.786, 6.24, 3.361], [5.982, 6.333, 4.359], [9.059, 0.157, 6.253], [1.162, 10.91, 1.594]], "Sc": [[7.722, 7.228, 4.599], [9.189, 4.78, 7.129], [5.22, 10.92, 10.253], [10.597, 7.461, 2.025]], "Ta": [[2.306, 0.684, 0.211], [2.799, 8.707, 9.727], [8.366, 9.647, 7.898], [0.046, 2.517, 3.265], [1.382, 10.462, 3.637], [7.758, 6.835, 9.479], [9.952, 2.151, 10.418], [5.652, 4.777, 7.982], [7.717, 5.851, 1.249], [2.219, 5.5, 2.284], [4.678, 0.436, 5.606], [0.029, 5.811, 10.178], [10.007, 10.701, 1.594], [9.639, 9.59, 4.899], [10.206, 1.746, 6.821], [4.42, 5.611, 10.804], [3.744, 8.431, 3.41], [6.711, 10.372, 2.639], [3.487, 2.722, 3.113], [1.554, 4.573, 7.275], [4.999, 8.295, 7.547], [7.006, 2.386, 1.697]], "Ti": [[7.312, 1.822, 7.741], [10.263, 5.763, 4.549], [10.755, 9.36, 9.788], [2.407, 1.309, 8.209], [4.539, 5.629, 5.177]]}}, "structure_relaxed_by_dft": {"cubic_cell_side_angstrom": 10.932, "positions_angstrom": {"O": [[4.235, 4.407, 9.271], [3.155, 4.54, 0.875], [10.469, 9.286, 3.021], [10.511, 4.024, 10.401], [10.552, 8.964, 0.661], [3.2, 1.703, 1.46], [8.289, 8.67, 6.215], [4.739, 9.232, 9.174], [8.402, 2.876, 6.656], [3.691, 1.109, 9.641], [6.395, 3.041, 8.605], [7.191, 7.459, 0.281], [9.602, 6.445, 0.491], [5.746, 0.244, 3.993], [6.836, 8.193, 8.147], [3.57, 4.618, 3.686], [5.27, 9.49, 6.122], [5.751, 5.494, 1.128], [8.684, 6.674, 2.822], [10.851, 2.309, 5.191], [10.087, 0.151, 10.546], [1.117, 1.806, 10.178], [7.085, 0.026, 8.644], [3.275, 10.229, 4.257], [0.547, 10.025, 5.282], [8.241, 10.089, 1.406], [3.546, 6.829, 2.338], [6.007, 1.261, 6.546], [3.396, 7.169, 10.634], [3.941, 2.042, 4.769], [10.759, 3.479, 7.615], [5.43, 8.947, 2.577], [8.567, 5.618, 5.378], [5.086, 6.476, 6.939], [5.708, 6.331, 9.398], [7.774, 1.294, 2.881], [1.576, 3.605, 2.69], [8.142, 2.248, 0.101], [7.832, 5.111, 10.433], [7.418, 5.48, 7.884], [9.645, 6.184, 8.76], [1.97, 8.748, 2.817], [3.509, 9.969, 0.21], [0.71, 0.903, 7.549], [9.189, 1.718, 8.685], [1.507, 5.393, 8.896], [1.796, 1.423, 3.607], [0.115, 5.33, 6.067], [10.304, 0.535, 3.474], [2.506, 2.919, 7.521], [7.75, 4.072, 2.081], [7.93, 9.427, 3.874], [1.095, 6.211, 0.865], [5.272, 4.202, 6.201], [9.983, 7.703, 4.812], [2.827, 5.3, 6.202], [10.313, 1.892, 1.473], [8.8, 8.571, 9.488], [1.572, 10.236, 9.585], [6.038, 0.532, 1.033], [5.255, 2.822, 2.406], [3.34, 0.302, 6.984], [0.91, 7.827, 9.683], [3.699, 7.468, 4.982], [10.089, 4.115, 3.53], [10.2, 9.714, 8.002], [3.04, 8.157, 7.867], [0.77, 6.235, 3.358], [5.955, 6.354, 4.318], [8.982, 0.156, 6.331], [1.173, 10.864, 1.577]], "Sc": [[7.681, 7.244, 4.584], [9.157, 4.792, 7.123], [5.268, 10.893, 10.158], [10.58, 7.444, 2.004]], "Ta": [[2.333, 0.672, 0.209], [2.794, 8.679, 9.682], [8.283, 9.607, 7.882], [0.04, 2.494, 3.263], [1.376, 10.424, 3.627], [7.724, 6.841, 9.477], [9.964, 2.173, 10.386], [5.637, 4.755, 7.972], [7.707, 5.833, 1.258], [2.212, 5.492, 2.29], [4.664, 0.443, 5.561], [0.051, 5.857, 10.129], [9.997, 10.652, 1.566], [9.617, 9.557, 4.921], [10.165, 1.748, 6.825], [4.401, 5.582, 10.782], [3.758, 8.401, 3.424], [6.71, 10.357, 2.612], [3.478, 2.734, 3.104], [1.552, 4.539, 7.245], [4.936, 8.276, 7.46], [6.998, 2.394, 1.681]], "Ti": [[7.295, 1.818, 7.73], [10.216, 5.746, 4.526], [10.718, 9.375, 9.716], [2.395, 1.254, 8.165], [4.537, 5.603, 5.166]]}}, "run_times": ["melt and quench on the learned potential PET-MAD-S 1.6 (with VASP's single points, to correct its pressure), 6 runs (98 to 102 atoms): 6,770 to 7,524 s each on 4 vCPUs (AMD EPYC).", "r²SCAN+rVV10 relaxation in VASP, 6 runs (98 to 102 atoms): 574 to 3,068 s each on 16 vCPUs (AMD EPYC, Intel Xeon).", "r²SCAN response to a field in VASP, 4 runs (98 to 102 atoms): 1,944 to 3,205 s each on 16 vCPUs (AMD EPYC).", "r²SCAN+rVV10 force constants in VASP, 4 runs (98 to 102 atoms): 347 to 996 s each on 16 vCPUs (AMD EPYC, Intel Xeon).", "r²SCAN+rVV10 elastic constants in VASP, 5 runs (98 to 102 atoms): 1,116 to 1,763 s each on 16 vCPUs (AMD EPYC, Intel Xeon).", "HSE06 levels in VASP, 4 runs (98 to 102 atoms): 210 to 487 s each on 16 vCPUs (AMD EPYC, Intel Xeon).", "r²SCAN optical spectrum in VASP, 4 runs (98 to 102 atoms): 606 to 1,355 s each on 16 vCPUs (AMD EPYC, Intel Xeon).", "r²SCAN+rVV10 elastic constants in VASP, with no result: 2,416 s on 16 vCPUs (AMD EPYC)."]}